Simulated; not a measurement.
{"formula": "CsPdCl3", "space_group": "Ibam", "property": "band gap", "method": {"name": "HSE06, without phonons or spin–orbit coupling, but for the values that name the coupling", "program": "dft", "known_error": "We have no test on such crystals, and in our tests on nine compounds of Pd, Pt or Ir without moments, none an oxide, fluoride or chloride, HSE06 missed the measured gap by 0.3 eV on average, either way."}, "notes": ["If this gap lies between the filled and the empty d levels of Pd, excitations within that shell can absorb light far below it.", "Coordinates of k are in the reciprocal axes of the conventional cell."], "structure": {"cell": {"a": 10.597, "b": 13.689, "c": 8.204}, "sites": [["Cs", "8g", 0, 0.1767, 0.25], ["Pd", "8j", 0.1462, 0.4487, 0], ["Cl", "8j", 0.062, 0.6064, 0], ["Cl", "8j", 0.1522, 0.0065, 0], ["Cl", "8j", 0.2215, 0.292, 0]], "relaxed_in": "r²SCAN+rVV10", "starting_structure": "a calculated one from the Materials Project"}, "values": {"band_gap_eV": 3.07, "gap_type": "direct", "valence_top_at": "zone-boundary point k = (0, 1, 0)", "conduction_bottom_at": "zone-boundary point k = (0, 1, 0)", "least_direct_gap_eV": 3.07, "band_gap_with_spin_orbit_eV": 3.04}, "ground_state": {"method": "r²SCAN+rVV10", "program": "dft", "energy_above_hull_meV_per_atom": 48, "band_gap_eV": 1.68, "magnetic_order": "none"}, "notes_on_the_results": {"notes": ["The gap with spin–orbit coupling is HSE06's, less the 0.03 eV that the coupling takes from the gap in r²SCAN on this structure.", "The remaining notes are on the crystal's structure and ground state.", "The crystal lies 48 meV per atom above another structure of this formula, one from the Materials Project in space group Pm-3m."]}, "run_times": {"this_property": ["HSE06 single point with band energies (20 atoms, 3×3×3 k-mesh, bands at 7 k-points): 71 s on 32 vCPUs (Intel Xeon).", "r²SCAN single point, 2 runs (20 atoms): 16 s (3×3×3 k-mesh) and 25 s (72 k-points) on 4 vCPUs (AMD EPYC).", "r²SCAN single point with band energies (20 atoms, 3×3×3 k-mesh, bands at 35 k-points): 11 s on 16 vCPUs (AMD EPYC).", "r²SCAN single point with band energies (20 atoms, 3×3×3 k-mesh, bands at 4 k-points): 17 s on 4 vCPUs (AMD EPYC).", "r²SCAN+SOC single point with band energies (20 atoms, 3×3×3 k-mesh, with a search for the band edges over many further k-points): 21 s on 16 vCPUs (AMD EPYC).", "Together these used 50 vCPU-minutes.", "Of these, the runs added for a study of the band edges with spin–orbit coupling (methods run: r²SCAN, r²SCAN+SOC) used 12 vCPU-minutes.", "A calculation may also rest on runs that weren't added for it."]}}